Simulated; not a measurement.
{"formula": "SrSbAsO6", "space_group": "P312", "property": "lattice thermal conductivity", "of": {"temperature_K": 600}, "method": {"name": "the phonons' Boltzmann equation with three-phonon, four-phonon and isotope scattering, and wave-like tunnelling between branches, on forces from r²SCAN", "program": "The DFT code, phono3py 4.13 and FourPhonon 1.3, with our own scripts for the force constants", "known_error": "In our test of r²SCAN near 300 K on 44 crystals that are bonded in three dimensions, it lay typically 13% above single crystals' measured values and 50% above polycrystals', and one in ten was off by a factor of 2."}, "notes": ["Sb and As are ordered here on sites with like surroundings, over which a real sample may mix them at random. The conductivity is the ordered model's. Scattering by disorder is left out, so the disordered alloy's may be several times lower, above all where it mixes unlike masses.", "The conductivity is a mean over directions, for the perfect lattice as it is at 0 K, whether or not that survives to this temperature.", "The force constants were fitted to the forces in 158 randomly displaced supercells, with Born charges found by perturbation theory with r²SCAN.", "The strongest bonds set the cubic forces' share, which says little of a loosely held atom.", "The carriers' medians are weighted by the heat that each mode carries, and that of the free path needn't be the product of the other two. These medians follow whichever modes still carry the heat, so more scattering can raise them.", "The carriers' speed along a direction is only its part that way, and the figures that name no direction are of the mean.", "Branches are counted from the lowest at each wavevector.", "The phonons' mesh has 1,089 wavevectors, and a listed mode's share of the heat is that of all its equivalent wavevectors together. The modes nearest Γ also stand for the longer waves that the mesh misses, so their shares, and those of the lowest frequencies, depend on the mesh.", "Tunnelling between branches is in the conductivity, and is left out of the shares of the heat and of the medians.", "Wavevectors q are in the reciprocal axes of the conventional cell.", "The values leave out spin–orbit coupling.", "The remaining notes are on the crystal's structure and ground state.", "The gap in r²SCAN is typically 20 to 30% too narrow, by our tests."], "structure": {"cell": {"a": 5.088, "c": 5.422}, "sites": [["Sr", "1a", 0, 0, 0], ["Sb", "1d", "1/3", "2/3", 0.5], ["As", "1f", "2/3", "1/3", 0.5], ["O", "6l", 0.3896, 0.0204, 0.3031]], "relaxed_in": "r²SCAN", "starting_structure": "a calculated one from the Alexandria database"}, "values": {"conductivity_W_per_m_K": 4.6, "conductivity_by_axis_W_per_m_K": {"a": 5.6, "b": 5.6, "c": 2.6}, "isotopically_pure_conductivity_W_per_m_K": 4.6, "conductivity_in_100_nm_grains_W_per_m_K": 3.7, "conductivity_by_axis_within_one_100_nm_grain_W_per_m_K": {"a": 4.6, "b": 4.6, "c": 2.0}, "frequency_below_which_heat_is_carried_in_100_nm_grains_cm-1": {"50%": 86, "90%": 298}, "percent_of_heat_by_the_lowest_three_branches_in_100_nm_grains": 71, "lattice_thermal_diffusivity_mm2_per_s": 1.7, "isochoric_heat_capacity_MJ_per_m3_K": 2.79, "heat_carriers": {"median_free_path_nm": 15, "median_speed_km_per_s": 3.0, "median_lifetime_ps": 5.3, "percent_of_heat_capacity_that_carries_half_the_heat": 1.8}, "heat_carriers_along_the_best_direction": {"median_speed_km_per_s": 2.4, "median_lifetime_ps": 5.1, "percent_of_heat_capacity_that_carries_half_the_heat": 1.1}, "heat_carriers_along_the_worst_direction": {"median_speed_km_per_s": 1.8, "median_lifetime_ps": 6.2, "percent_of_heat_capacity_that_carries_half_the_heat": 0.56}, "frequency_below_which_heat_is_carried_cm-1": {"50%": 79, "90%": 231}, "percent_of_heat_by_frequency_cm-1": {"0 to 50": 24, "50 to 100": 44, "100 to 150": 13, "150 to 200": 6, "200 to 250": 3, "250 to 300": 2, "300 to 350": 3, "over 350": 4}, "percent_of_heat_by_branch": {"1": 21, "2": 26, "3": 30, "4": 3, "5": 2, "6": 2, "7 to 27": 17}, "modes_that_carry_the_most_heat": [{"branch": 3, "at": "q = (1/11, 0, 0)", "equivalent_wavevectors": 6, "frequency_cm-1": 49, "speed_km_per_s": 7.0, "lifetime_ps": 18, "percent_of_heat": 6.6}, {"branch": 2, "at": "q = (1/11, 0, 1/9)", "equivalent_wavevectors": 12, "frequency_cm-1": 33, "speed_km_per_s": 3.3, "lifetime_ps": 25, "percent_of_heat": 3.7}, {"branch": 3, "at": "q = (1/11, 0, 1/9)", "equivalent_wavevectors": 12, "frequency_cm-1": 57, "speed_km_per_s": 6.3, "lifetime_ps": 6.0, "percent_of_heat": 3.2}, {"branch": 1, "at": "q = (1/11, 0, 1/9)", "equivalent_wavevectors": 12, "frequency_cm-1": 31, "speed_km_per_s": 3.8, "lifetime_ps": 13, "percent_of_heat": 2.6}, {"branch": 3, "at": "q = (0, 0, 1/9)", "equivalent_wavevectors": 2, "frequency_cm-1": 34, "speed_km_per_s": 4.8, "lifetime_ps": 36, "percent_of_heat": 2.4}, {"branch": 3, "at": "q = (1/11, 1/11, 0)", "equivalent_wavevectors": 6, "frequency_cm-1": 83, "speed_km_per_s": 6.5, "lifetime_ps": 9.2, "percent_of_heat": 2.3}, {"branch": 3, "at": "q = (2/11, 0, 1/9)", "equivalent_wavevectors": 12, "frequency_cm-1": 97, "speed_km_per_s": 5.8, "lifetime_ps": 5.1, "percent_of_heat": 1.8}, {"branch": 2, "at": "q = (1/11, 0, 0)", "equivalent_wavevectors": 6, "frequency_cm-1": 28, "speed_km_per_s": 4.0, "lifetime_ps": 13, "percent_of_heat": 1.6}], "heat_capacity_weighted_anharmonic_linewidth_percent_of_frequency": 2.2, "cubic_forces_at_classical_thermal_displacements_percent_of_harmonic": 17, "four_phonon_percent_of_heat_carrying_phonons_scattering": 9, "tunnelling_percent_of_conductivity": 7}, "ground_state": {"method": "r²SCAN", "program": "dft", "energy_above_hull_meV_per_atom": 17, "magnetic_order": "none"}, "notes_on_the_results": {"notes": ["The conductivity would be 10% higher without four-phonon scattering, and unchanged in the relaxation-time approximation.", "Our own correction for the longest sound waves, which phono3py's mesh samples poorly, gives 9% of the conductivity.", "The grains' walls are taken to scatter every phonon. The conductivity in grains includes 0.31 W/(m K) of tunnelling, which was calculated again with the walls' scattering added to the modes' widths. The values by axis within one grain include tunnelling.", "Tunnelling isn't calculated again for the mean values without four-phonon scattering and with one isotope of each element, but is held at 0.31 W/(m K).", "By the fitted force constants, the lowest optical mode at Γ is 128 cm⁻¹, moving the atoms mostly perpendicular to c, with 77% of its kinetic energy on Sr; and the lowest mode of the waves that double the cell, at L, is 61 cm⁻¹, moving the atoms mostly perpendicular to c, with 47% of its kinetic energy on Sr, 24% on Sb, 18% on O and 11% on As. A mode can be low because its atoms are heavy, so these shares needn't show which atom is held most loosely.", "A separate calculation of its harmonic spectrum, by frozen waves, found no imaginary mode at its own wavevectors."]}, "run_times": {"this_property": ["Drawing of randomly displaced supercells: 2 s on 4 vCPUs (AMD EPYC).", "r²SCAN single point, 160 runs: from 8 s (27 atoms, 2×2×2 k-mesh) to 29 s (45 atoms, 9 k-points) on 4 vCPUs (AMD EPYC), summing to 42 min.", "r²SCAN single point, 2 runs (45 atoms, 12 k-points): 10 to 11 s each on 16 vCPUs (AMD EPYC).", "r²SCAN DFPT permittivity and Born charges with their ground state (9 atoms, 81 k-points, further k-points of its own for the field's response): 14 s on 4 vCPUs (AMD EPYC).", "phono3py and FourPhonon, phonon Boltzmann transport with three-phonon scattering and randomly sampled four-phonon processes, after a fit of force constants to given forces (9 atoms, 1,089 three-phonon q-points): 3.6 min on 16 vCPUs (Intel Xeon).", "Together these used 3.9 vCPU-hours."]}}